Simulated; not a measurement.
{"formula": "Ca4Hf4O11", "space_group": "Pm", "property": "phonon spectrum", "method": {"name": "harmonic phonons by finite displacements in r²SCAN", "program": "The DFT code for the forces and phonopy 4.13 for the interpolation, with our own scripts for the force constants and sums", "known_error": "In our tests of r²SCAN on insulators without moments, the highest optical frequency at Γ, without any longitudinal shift, was typically 1.3% from the measured one (91 crystals) and the entropy at 298 K 1.2% (62), with nine in ten within about 6 and 4%, but one soft polar mode was 30% too low."}, "notes": ["The force constants are from frozen waves at 8 distinct wavevectors, on a superlattice that is at least 11 Å across.", "The LO–TO splitting is from Born charges and ε∞ found by perturbation theory with r²SCAN.", "The sums over the modes are given whether or not the crystal survives to each temperature, and leave out anharmonicity and thermal expansion.", "An instability between the calculated wavevectors could be missed, as could a weak one to a uniform strain.", "The Debye temperature is that of a Debye spectrum with the same mean frequency, and can lie far from the usual one, which rests on the sound waves.", "The dispersion's lines are in the reciprocal axes of the conventional cell, and run from Γ up to the wave that doubles the primitive cell. A point with * is interpolated, which is least sure for the lowest branches, and can make a real mode imaginary. At ζ = 0 the longitudinal modes have their shift for that direction.", "Wavevectors q are in the reciprocal axes of the conventional cell.", "The values leave out spin–orbit coupling."], "values": {"has_imaginary_modes": false, "highest_frequency_cm-1": 791, "optical_frequencies_at_gamma_cm-1": [81, 84, 106, 109, 112, 122, 126, 139, 155, 163, 164, 164, 169, 175, 181, 181, 189, 192, 205, 206, 226, 229, 234, 244, 247, 249, 251, 261, 287, 294, 313, 315, 318, 332, 344, 355, 363, 376, 408, 416, 435, 452, 468, 488, 493, 509, 520, 526, 531, 589, 592, 668, 771, 791], "frequencies_at_zone_boundary_cm-1": {"q = (1/2, 0, 1/2)": [61, 64, 74, 82, 95, 100, 102, 110, 112, 114, 134, 143, 152, 156, 161, 167, 171, 181, 186, 191, 212, 219, 227, 231, 237, 241, 246, 248, 269, 286, 288, 288, 316, 330, 342, 353, 358, 367, 367, 371, 376, 378, 413, 415, 463, 466, 480, 484, 507, 510, 518, 522, 593, 709, 735, 743, 776], "q = (0, 1/2, 0)": [62, 63, 66, 66, 82, 99, 100, 121, 130, 134, 148, 150, 154, 158, 158, 170, 175, 183, 189, 190, 202, 213, 213, 219, 240, 249, 251, 253, 256, 267, 271, 276, 281, 306, 326, 331, 333, 344, 349, 380, 406, 411, 432, 447, 454, 454, 496, 504, 511, 526, 537, 590, 591, 632, 701, 781, 781], "q = (0, 1/2, 1/2)": [68, 88, 91, 94, 97, 105, 107, 109, 113, 119, 120, 123, 155, 173, 178, 181, 183, 187, 193, 198, 207, 215, 216, 225, 238, 251, 254, 256, 263, 269, 272, 289, 311, 314, 314, 329, 362, 368, 372, 377, 386, 391, 413, 440, 454, 457, 510, 545, 552, 554, 554, 561, 563, 690, 733, 751, 759], "q = (1/2, 1/2, 0)": [75, 91, 92, 92, 97, 98, 101, 109, 113, 122, 122, 124, 145, 161, 164, 170, 184, 188, 194, 196, 210, 214, 219, 229, 231, 235, 243, 248, 265, 268, 283, 285, 303, 308, 322, 342, 343, 348, 355, 384, 384, 406, 423, 463, 464, 470, 510, 538, 542, 549, 550, 555, 562, 691, 732, 752, 758], "q = (1/2, 1/2, 1/2)": [78, 93, 95, 97, 101, 106, 108, 110, 113, 115, 121, 122, 146, 153, 155, 157, 170, 177, 178, 188, 213, 218, 220, 226, 252, 258, 260, 262, 280, 286, 296, 305, 311, 313, 319, 356, 356, 363, 369, 377, 379, 381, 401, 412, 463, 464, 490, 502, 502, 504, 526, 567, 572, 708, 738, 756, 761], "q = (1/2, 0, 0)": [79, 87, 87, 90, 97, 98, 101, 114, 117, 119, 122, 127, 155, 157, 158, 171, 186, 192, 192, 201, 202, 208, 223, 227, 231, 238, 238, 248, 265, 270, 275, 289, 302, 319, 319, 331, 334, 352, 370, 377, 384, 398, 419, 461, 467, 479, 496, 519, 537, 543, 548, 555, 570, 694, 729, 738, 772], "q = (0, 0, 1/2)": [79, 84, 87, 90, 100, 100, 103, 115, 129, 131, 134, 143, 153, 157, 158, 168, 168, 169, 191, 198, 210, 213, 219, 224, 234, 241, 260, 266, 269, 278, 287, 289, 303, 312, 324, 332, 337, 357, 376, 391, 391, 394, 407, 432, 458, 463, 497, 518, 544, 554, 558, 565, 567, 690, 733, 739, 772]}, "dispersion_cm-1": {"(ζ, 0, 0)": {"ζ = 0": [0, 0, 0, 80, 84, 106, 112, 113, 124, 126, 141, 155, 163, 164, 168, 170, 179, 181, 189, 191, 202, 206, 208, 226, 231, 244, 245, 248, 249, 261, 265, 287, 294, 315, 317, 318, 340, 355, 362, 375, 406, 412, 435, 451, 454, 472, 488, 493, 509, 520, 526, 589, 592, 668, 684, 772, 791], "ζ = 1/4*": [47, 54, 87, 91, 95, 103, 106, 109, 117, 126, 132, 138, 142, 158, 168, 168, 176, 185, 195, 196, 204, 212, 217, 228, 235, 242, 249, 254, 257, 261, 269, 286, 295, 317, 318, 334, 335, 352, 356, 373, 389, 416, 424, 456, 464, 475, 492, 503, 520, 523, 549, 577, 580, 677, 700, 762, 784], "ζ = 1/2": [79, 87, 87, 90, 97, 98, 101, 114, 117, 119, 122, 127, 155, 157, 158, 171, 186, 192, 192, 201, 202, 208, 223, 227, 231, 238, 238, 248, 265, 270, 275, 289, 302, 319, 319, 331, 334, 352, 370, 377, 384, 398, 419, 461, 467, 479, 496, 519, 537, 543, 548, 555, 570, 694, 729, 738, 772]}, "(0, ζ, 0)": {"ζ = 0": [0, 0, 0, 82, 92, 106, 109, 112, 122, 139, 144, 155, 164, 164, 166, 169, 175, 181, 187, 192, 205, 205, 223, 227, 229, 234, 247, 249, 251, 256, 261, 287, 294, 313, 318, 332, 344, 352, 363, 375, 408, 416, 418, 435, 452, 468, 488, 493, 509, 520, 531, 589, 592, 632, 700, 771, 791], "ζ = 1/4*": [34, 36, 56, 79, 85, 103, 105, 117, 125, 133, 152, 154, 158, 164, 167, 169, 173, 177, 182, 191, 197, 215, 220, 227, 235, 242, 249, 250, 254, 257, 261, 284, 291, 309, 321, 330, 341, 347, 357, 378, 407, 413, 425, 441, 450, 464, 493, 502, 507, 526, 530, 589, 592, 632, 700, 773, 789], "ζ = 1/2": [62, 63, 66, 66, 82, 99, 100, 121, 130, 134, 148, 150, 154, 158, 158, 170, 175, 183, 189, 190, 202, 213, 213, 219, 240, 249, 251, 253, 256, 267, 271, 276, 281, 306, 326, 331, 333, 344, 349, 380, 406, 411, 432, 447, 454, 454, 496, 504, 511, 526, 537, 590, 591, 632, 701, 781, 781]}, "(0, 0, ζ)": {"ζ = 0": [0, 0, 0, 80, 84, 109, 112, 113, 123, 126, 142, 155, 163, 164, 165, 170, 176, 181, 181, 189, 192, 206, 206, 226, 229, 235, 244, 248, 251, 261, 286, 294, 311, 315, 318, 330, 344, 355, 362, 366, 394, 415, 419, 435, 460, 468, 488, 493, 520, 526, 530, 589, 592, 668, 688, 771, 791], "ζ = 1/4*": [50, 54, 91, 96, 99, 106, 106, 109, 121, 126, 136, 138, 152, 157, 163, 166, 171, 184, 184, 194, 200, 210, 212, 226, 237, 243, 251, 258, 260, 268, 287, 293, 305, 319, 324, 333, 336, 355, 355, 375, 396, 410, 423, 425, 459, 466, 489, 517, 525, 537, 540, 579, 584, 675, 703, 762, 784], "ζ = 1/2": [79, 84, 87, 90, 100, 100, 103, 115, 129, 131, 134, 143, 153, 157, 158, 168, 168, 169, 191, 198, 210, 213, 219, 224, 234, 241, 260, 266, 269, 278, 287, 289, 303, 312, 324, 332, 337, 357, 376, 391, 391, 394, 407, 432, 458, 463, 497, 518, 544, 554, 558, 565, 567, 690, 733, 739, 772]}}, "density_of_states": {"bin_width_cm-1": 40, "percent_of_modes": [0, 3, 12, 10, 10, 8, 9, 7, 8, 5, 4, 4, 4, 5, 3, 0, 1, 2, 2, 2]}, "mean_frequency_cm-1": 308, "mean_frequency_by_element_cm-1": {"Ca": 200, "Hf": 158, "O": 401}, "debye_temperature_of_the_mean_frequency_K": 591, "widest_gap_cm-1": 39, "branch_groups": [{"branches": 53, "range_cm-1": [0, 593], "kinetic_energy_percent": {"O": 55, "Ca": 23, "Hf": 23}}, {"branches": 4, "range_cm-1": [632, 791], "kinetic_energy_percent": {"O": 98}}], "zero_point_energy_meV_per_atom": 57.3, "vibrational_free_energy_meV_per_atom": {"50 K": 57, "100 K": 55, "200 K": 44, "298 K": 25, "600 K": -72, "1000 K": -257}, "vibrational_entropy_J_per_K_mol_atoms": {"50 K": 1.5, "100 K": 5.9, "200 K": 15.0, "298 K": 22.5, "600 K": 38.0, "1000 K": 50.2}, "isochoric_heat_capacity_J_per_K_mol_atoms": {"50 K": 3.6, "100 K": 9.5, "200 K": 16.9, "298 K": 20.3, "600 K": 23.5, "1000 K": 24.4}, "isochoric_specific_heat_at_298_K_J_per_g_K": 0.367, "mean_on_site_force_constant_N_per_m": {"Ca": 111, "Hf": 352, "O": 181}, "rms_displacement_along_one_axis_at_298_K_Å": {"Ca": 0.089, "Hf": 0.059, "O": 0.088}, "rms_displacement_along_one_axis_at_0_K_Å": {"Ca": 0.05, "Hf": 0.028, "O": 0.059}, "rms_displacement_by_axis_at_298_K_Å": {"Ca": {"a": 0.088, "b": 0.095, "c": 0.085}, "Hf": {"a": 0.057, "b": 0.062, "c": 0.056}, "O": {"a": 0.083, "b": 0.096, "c": 0.083}}}, "structure": {"cell": {"a": 5.575, "b": 7.962, "c": 5.728, "beta": 89.97}, "sites": [["Ca", "1a", 0, 0, 0], ["Ca", "1a", 0.4799, 0, 0.4953], ["Ca", "1b", 0.4967, 0.5, 0.5778], ["Ca", "1b", 0.9656, 0.5, 0.0968], ["Hf", "2c", 0.4896, 0.2503, 0.0442], ["Hf", "2c", 0.989, 0.2503, 0.547], ["O", "1a", 0.5932, 0, 0.0866], ["O", "1a", 0.8892, 0, 0.5868], ["O", "1b", 0.0859, 0.5, 0.5077], ["O", "2c", 0.1902, 0.1968, 0.2475], ["O", "2c", 0.293, 0.1988, 0.7482], ["O", "2c", 0.69, 0.2998, 0.344], ["O", "2c", 0.789, 0.3025, 0.8454]], "relaxed_in": "r²SCAN", "starting_structure": "a calculated one from the Open Quantum Materials Database"}, "ground_state": {"method": "r²SCAN", "program": "dft", "energy_above_hull_meV_per_atom": 68, "magnetic_order": "none"}, "notes_on_the_results": {"notes": ["The optical frequencies at Γ are without the shift of the longitudinal modes, which takes none above the highest.", "The zone's boundary is listed only where a wave doubles the cell. The softest mode there has 44% of its kinetic energy on Hf, 28% on Ca and 28% on O, and moves the atoms mostly along b.", "The remaining notes are on the crystal's structure and ground state.", "At its size, the gap in r²SCAN is typically 20 to 40% too narrow, by our tests, and can be under half the real one."]}, "run_times": {"this_property": ["r²SCAN single point, 277 runs: from 21 s (19 atoms, 256 k-points) to 4.2 min (38 atoms, 128 k-points) on 16 vCPUs, summing to 8.3 h.", "r²SCAN DFPT permittivity and Born charges with their ground state (19 atoms, 96 k-points, further k-points of its own for the field's response): 13 s on one H100 GPU.", "phonopy, phonon spectrum and thermal properties from given force constants (19 atoms): 5 s on 4 vCPUs (AMD EPYC).", "phonopy, phonon density of states from given force constants (19 atoms): 3 s on 4 vCPUs (AMD EPYC).", "phonopy, phonon dispersion from given force constants (19 atoms): 2 s on 4 vCPUs (AMD EPYC).", "Together these used 133 vCPU-hours and 13 s of an H100."]}}